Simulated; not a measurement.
{"formula": "Zr2NbGa2", "space_group": "P4/mbm", "property": "orbital make-up of the electronic states", "method": {"name": "r²SCAN, with Löwdin's projections of the states", "program": "our DFT code", "known_error": "In our tests on 61 crystals, our DFT code and VASP agreed within 0.05 eV on a centre and 1 point on a share nine times in ten, but another choice of orbitals often changes a share by 10 to 60% of itself, and typically moves a centre by 0.1 eV, or by 0.3 for an early metal's d and 0.7 for a metal's p."}, "notes": ["Our DFT code projects the states on free atoms' orbitals, made orthogonal by Löwdin's method, and our own script averages over energy, so counts and shares are approximate.", "A shell's centre is the mean energy of the middle 80% of its filled states, over all its element's atoms, and its marks are the means around their 10% and 90% points. Its count includes its share of the bonds, so a formally empty shell has one too.", "Energies are from the Fermi level, and states are counted down to −17 eV. A shell may have gaps between its marks, so its centre is a mean and needn't be a level. Weight in a distant band can pull a mark far out, and the centre too.", "Densities of states are of both spins, and are converged to about 5%, except beside narrow peaks and in dips. Those at the Fermi level are averaged over about 0.1 eV, so beside a steep edge they take in its tail.", "The rest of the states lies in shells that aren't named, such as most elements' outer s, or in no orbital, as between the atoms. Most metals' empty p shells aren't projected on, so their neighbours' counts and shares take in part of that weight.", "The remaining notes are on the crystal's structure and ground state.", "r²SCAN can give a metal moments that are too large, or that the real one lacks, and can choose the wrong order."], "values": {"filled_shells": {"Zr 4d": {"electrons_per_atom": 3.0, "centre_eV": -1.53, "lower_mark_eV": -4.9, "upper_mark_eV": -0.4}, "Nb 4d": {"electrons_per_atom": 4.1, "centre_eV": -1.31, "lower_mark_eV": -3.6, "upper_mark_eV": -0.3}, "Ga 4s": {"electrons_per_atom": 1.1, "centre_eV": -6.54, "lower_mark_eV": -8.2, "upper_mark_eV": -3.6}, "Ga 4p": {"electrons_per_atom": 2.4, "centre_eV": -2.1, "lower_mark_eV": -5.3, "upper_mark_eV": -0.7}}, "states_at_the_fermi_level_per_eV_per_atom": 0.73, "mean_states_per_eV_per_atom_in_ranges_from_the_fermi_level": {"−1.5 to 0 eV": 1.15, "−0.3 to 0 eV": 0.67, "0 to 0.3 eV": 0.75, "0 to 1.5 eV": 0.44}, "shares_at_the_fermi_level_percent": {"Zr 4d": 44, "Nb 4d": 41, "Ga 4p": 9, "the rest": 6}, "states_at_the_fermi_level_per_eV_per_atom_of_its_element": {"Zr 4d": 0.8, "Nb 4d": 1.5, "Ga 4s": 0.005, "Ga 4p": 0.16}}, "structure": {"cell": {"a": 7.15, "c": 3.702}, "sites": [["Zr", "4g", 0.1774, 0.6774, 0], ["Nb", "2b", 0, 0, 0.5], ["Ga", "4h", 0.3753, 0.8753, 0.5]], "relaxed_in": "r²SCAN", "starting_structure": "a calculated one from the Alexandria database"}, "ground_state": {"method": "r²SCAN", "program": "our DFT code", "energy_above_hull_meV_per_atom": 50, "magnetic_order": "antiferromagnetic"}, "repeats": [{"of": "the analysis of the shells", "report": ["Our own script projected VASP's r²SCAN states of our DFT code's structure on free atoms' orbitals, made orthogonal by Löwdin's method, so counts and shares are approximate.", "Filled states per atom, of the shells that this analysis covers, with their centre, and in brackets their mean energies around the 10% and the 90% mark: Zr 4d, 3.0 electrons at −1.52 eV (−4.90 to −0.37); Nb 4d, 4.1 electrons at −1.31 eV (−3.58 to −0.33); Ga 4s, 1.0 electrons at −6.53 eV (−8.23 to −3.55); Ga 4p, 2.4 electrons at −2.10 eV (−5.24 to −0.67).", "Energies are from the Fermi level, and states are counted down to −17 eV. A shell may have gaps between its marks, and a little weight in a distant band can pull either one far out."]}, {"of": "the analysis of the Fermi level", "report": ["Our own script projected VASP's r²SCAN states of our DFT code's structure on free atoms' orbitals, made orthogonal by Löwdin's method, so counts and shares are approximate.", "States at the Fermi level, per eV and per atom of each element: Zr 4d 0.799, Nb 4d 1.493, Ga 4s 0.005 and Ga 4p 0.154. So the states there are 44% Zr 4d, 41% Nb 4d, 9% Ga 4p and 6% in other orbitals.", "All the states, of both spins, per eV and atom: 0.722 at the Fermi level. Below it they average 0.678 over 0.3 eV and 1.155 over 1.5 eV, and above it 0.754 and 0.437.", "Within 1.5 eV of the Fermi level, and averaged over about 0.1 eV, that density is highest (1.54) at −1.00 eV, and stays above half of that from −1.68 to −0.38 eV, which reaches beyond those 1.5 eV. It is lowest (0.24) at +1.35 eV."]}], "notes_on_the_results": {"notes": ["Within 1.5 eV of the Fermi level the density of states, per eV and atom and averaged over about 0.1 eV, is highest (1.55) at −1.00 eV. It stays above half of that from −1.63 to −0.38 eV, which reaches beyond those 1.5 eV. Within 1.5 eV of the Fermi level it is lowest (0.24) at +1.35 eV."]}, "run_times": {"this_property": ["Our DFT code, r²SCAN single point with density of states (20 atoms, 5×5×5 k-mesh, 9×9×9 k-mesh for the density of states, spin-polarised): 55 s on 16 vCPUs (AMD EPYC)."]}}